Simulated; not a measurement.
{"formula": "SrMo0.75Ge0.25O3", "space_group": "P4/mmm", "property": "random alloy", "of": {"alloy": "SrMo1-xGexO3", "x": 0.25}, "method": {"name": "r²SCAN+U (U = 2.7 eV on Mo) on a special quasirandom cell of 80 atoms, at 0 K and without the entropy of mixing; the gap is HSE06's without spin–orbit coupling, from that cell's highest filled level to its lowest empty one", "program": "The DFT code, and icet 4.0 for the arrangement", "known_error": "In our one test on a magnet of a 4d or 5d metal HSE06's gap was about 2 eV wider than the measured one, and in 44 magnetic insulators of 3d metals it missed by 0.7 eV on average."}, "notes": ["Those differ slightly, which adds to the error of any difference between the runs, and can by itself fail a check.", "The gap is that of one small arrangement, whose outermost levels may lie on a few atoms, so it can differ in a larger cell.", "In our tests two codes' mixing energies differed by up to 1.3 meV per atom, which here would be 0.03 eV in the interaction parameter.", "HSE06 can hold up the moments of an open d shell, and open a false gap in a compound that is really a metal, or make a real gap far too wide.", "r²SCAN+U can choose the wrong magnetic order for an end member, or give one to a crystal that really has none.", "The cell holds only 4 Ge atoms, so it is a rough stand-in for a random alloy.", "The distances are means over each shared site's 6 nearest atoms.", "Our list of phases has no other structure of this formula, so none was compared."], "values": {"band_gap_eV": 1.03, "mixing_energy_meV_per_atom": -14.5, "interaction_parameter_eV_per_shared_site": -0.386, "formation_energy_eV_per_atom": -2.601, "net_spin_moment_μB_per_atom": 0.0, "mean_sizes_of_spin_moments_in_atomic_spheres_μB": {"Mo": 1.02}, "density_g_per_cm3": 6.03, "volume_Å3_per_atom": 12.43, "volume_above_vegards_law_percent": 0.2, "mean_nearest_neighbour_distances_Å": {"Mo–O": 2.02, "Ge–O": 1.92}}, "structure": {"cell": {"a": 3.981, "c": 3.922}, "sites": [["Sr", "1a", 0, 0, 0], [{"Mo": 0.75, "Ge": 0.25}, "1d", 0.5, 0.5, 0.5], ["O", "1c", 0.5, 0.5, 0], ["O", "2e", 0, 0.5, 0.5]], "relaxed_in": "r²SCAN+U", "starting_structure": "one between the relaxed SrMoO3 and SrGeO3, both begun in the structure of SrMoO3, which is a calculated one from the Materials Project"}, "ground_state": {"method": "r²SCAN+U", "program": "dft", "energy_above_hull_meV_per_atom": 29}, "notes_on_the_results": {"notes": ["By a learned potential, SrMoO3 would distort in this structure and gain 33 meV per atom. Its energy and volume leave that out, while the alloy's cell was free to distort, so the mixing energy may be too low, and the departure from Vegard's law may be the distortion's.", "Among measured and predicted phases the hull is of SrMoO3 (P-1) and SrGeO3 (P-1), and lies 43 meV per atom below the end members in this structure, from which the mixing energy is taken.", "The cell's spins were started in the antiferromagnetic order that was found for SrMoO3, with its ions' orbitals filled as in the end members. No other start was tried, so a lower state may exist, and a real alloy's spins may be disordered. The mixing energy is taken from each end member's own lowest state, which for SrGeO3 has no moments.", "The structure is the supercell's average, in SrMoO3's symmetry, and the atoms lie up to 0.38 Å from its sites. A learned potential took the relaxation's first steps, and DFT finished it.", "The formation energy is relative to fcc Sr (ferromagnetic in r²SCAN, unlike the real metal; the moments lower it by about 8 meV per atom), diamond Ge, Mo's fitted energy and O₂'s fitted energy."]}, "run_times": {"this_property": ["r²SCAN+U single point, 45 runs: from 3 s (5 atoms, 500 k-points, light settings) to 20 s (10 atoms, 648 k-points, spin-polarised) on 4 vCPUs (AMD EPYC), summing to 5.7 min.", "r²SCAN+U single point, 4 runs (20 atoms, 128 k-points, spin-polarised, light settings): 6 to 16 s each on 16 vCPUs, summing to 36 s.", "r²SCAN+U single point (80 atoms, 5×5×5 k-mesh, spin-polarised): 12 min on 32 vCPUs (AMD EPYC).", "r²SCAN+U search for the lowest filling of the orbitals, 4 runs (spin-polarised, light settings): from 4 s to 1.9 min (both of those: 10 atoms, 36 k-points) on 4 vCPUs (AMD EPYC), summing to 2.8 min.", "r²SCAN+U relaxation, 2 runs (5 atoms, spin-polarised, 5 steps): 11 s (686 k-points) and 13 s (588 k-points) on 4 vCPUs (AMD EPYC).", "r²SCAN+U relaxation, 11 runs (spin-polarised): from 8 s (10 atoms, 648 k-points, 4 steps) to 18 min (80 atoms, 60 k-points, 7 steps) on 16 vCPUs (AMD EPYC), summing to 20 min.", "r²SCAN+U single point, 9 runs (spin-polarised, light settings): from 3 s (5 atoms, 7×7×7 k-mesh) to 14 s (20 atoms, 108 k-points) on 4 vCPUs (AMD EPYC), summing to 62 s.", "r²SCAN+U single point (20 atoms, 128 k-points, spin-polarised, light settings): 13 s on 16 vCPUs (AMD EPYC).", "r²SCAN+U relaxation (10 atoms, 300 k-points, spin-polarised, 6 steps): 36 s on 16 vCPUs (AMD EPYC).", "r²SCAN+U single point with band energies (10 atoms, 648 k-points, bands at 165 k-points, spin-polarised): 9 s on 16 vCPUs (AMD EPYC).", "r²SCAN+U single point with band energies, 2 runs (80 atoms, 5×5×5 k-mesh, spin-polarised): 15 min (bands at 83 k-points) and 15 min (bands at 119 k-points) on 32 vCPUs (AMD EPYC).", "The learned potential PET-MAD, first guess at the structure, which DFT may not use (10 atoms): 14 s on 4 vCPUs (AMD EPYC).", "r²SCAN single point, 3 runs: from 7 s (5 atoms, 686 k-points) to 9 s (10 atoms, 350 k-points) on 4 vCPUs (AMD EPYC), summing to 25 s.", "r²SCAN relaxation (10 atoms, 160 k-points, 4 steps): 11 s on 4 vCPUs (AMD EPYC).", "r²SCAN single point with band energies, 2 runs (5 atoms, 686 k-points): 5 s (bands at 85 k-points) and 7 s (bands at 4 k-points) on 4 vCPUs (AMD EPYC).", "The learned potential PET-OMat, relaxations of the shaken end members, with the choice of their supercell (80 atoms): 1.9 min on 4 vCPUs (AMD EPYC).", "icet and the learned potential PET-OMat, search for a special quasirandom structure, and its relaxation to start DFT from (80 atoms): 72 s on 4 vCPUs (AMD EPYC).", "r²SCAN+U relaxation, unconverged, 3 runs (80 atoms, 60 k-points, spin-polarised): from 20 min to 37 min (both of those: 6 steps) on 16 vCPUs (AMD EPYC), summing to 84 min.", "HSE06 single point with band energies (80 atoms, 8 k-points, bands at 3 k-points, spin-polarised): 9.8 min on 32 vCPUs (AMD EPYC).", "PBEsol+U single point, 2 runs (80 atoms, 4 k-points, spin-polarised): 23 to 28 s each on 16 vCPUs (AMD EPYC).", "PBEsol+U search for the lowest filling of the orbitals (80 atoms, 4 k-points, spin-polarised, light settings): 5.1 min on 16 vCPUs (AMD EPYC).", "HSE06 single point with band energies (80 atoms, 8 k-points, bands at 3 k-points, spin-polarised): 82 min on 32 vCPUs (AMD EPYC).", "Together these used 102 vCPU-hours.", "Its runs, timed or not, include those on its pure end members."]}}